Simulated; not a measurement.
{"formula": "TiRhSn", "space_group": "Cm", "property": "phonon spectrum", "method": {"name": "harmonic phonons by finite displacements in r²SCAN", "program": "The DFT code for the forces and phonopy 4.13 for the interpolation, with our own scripts for the force constants and sums", "known_error": "In our tests of r²SCAN on insulators without moments, the highest optical frequency at Γ, without any longitudinal shift, was typically 1.3% from the measured one (91 crystals) and the entropy at 298 K 1.2% (62), with nine in ten within about 6 and 4%, but one soft polar mode was 30% too low."}, "notes": ["The force constants are from frozen waves at 6 distinct wavevectors, on a superlattice that is at least 8 Å across.", "The LO–TO splitting is from Born charges and ε∞ found by perturbation theory with r²SCAN.", "The optical frequencies at Γ are without the shift of the longitudinal modes.", "On a superlattice under 10 Å across the displacements may be off by 5% or more, since it has few of the long waves on which they rest.", "The sums over the modes are given whether or not the crystal survives to each temperature, and leave out anharmonicity and thermal expansion.", "An instability between the calculated wavevectors could be missed, as could a weak one to a uniform strain.", "The Debye temperature is that of a Debye spectrum with the same mean frequency, and can lie far from the usual one, which rests on the sound waves.", "The dispersion's lines are in the reciprocal axes of the conventional cell, and run from Γ up to the wave that doubles the primitive cell. A point with * is interpolated, which is least sure for the lowest branches, and can make a real mode imaginary. At ζ = 0 the longitudinal modes have their shift for that direction. On a superlattice under 10 Å across, a low mode with * can be off by half or more, as one was in our test of HfVGe.", "Wavevectors q are in the reciprocal axes of the conventional cell.", "The values leave out spin–orbit coupling.", "The remaining notes are on the crystal's structure and ground state.", "In an intermetallic compound, boride, carbide or silicide of a transition metal, the gap in r²SCAN can be too wide as well as too narrow."], "caution": "The crystal's structure or ground state is in some doubt; see the notes after the results.", "values": {"has_imaginary_modes": false, "highest_frequency_cm-1": 287, "optical_frequencies_at_gamma_cm-1": [94, 102, 141, 161, 179, 182, 197, 206, 206, 213, 219, 224, 239, 252, 260], "highest_longitudinal_frequency_at_gamma_cm-1": 280, "frequencies_at_zone_boundary_cm-1": {"q = (0, 0, 1/2)": [62, 62, 63, 74, 110, 117, 171, 180, 182, 195, 204, 209, 213, 218, 227, 251, 256, 262], "q = (1, 0, 0)": [77, 89, 102, 102, 120, 137, 156, 167, 183, 196, 201, 204, 218, 224, 227, 249, 267, 278], "q = (1, 0, 1/2)": [80, 91, 97, 107, 126, 143, 155, 166, 176, 193, 199, 202, 212, 235, 241, 249, 259, 277], "q = (1/2, 1/2, 1/2)": [81, 89, 103, 111, 124, 144, 156, 161, 164, 188, 197, 201, 225, 229, 238, 247, 269, 284], "q = (1/2, 1/2, 0)": [83, 88, 94, 108, 120, 153, 161, 165, 171, 183, 194, 197, 210, 228, 244, 246, 272, 287]}, "dispersion_cm-1": {"(ζ, 0, 0)": {"ζ = 0": [0, 0, 0, 95, 102, 141, 162, 179, 184, 198, 206, 207, 213, 219, 229, 252, 253, 279], "ζ = 1/4*": [28, 30, 72, 100, 103, 136, 161, 176, 180, 194, 201, 208, 218, 218, 228, 254, 254, 279], "ζ = 1/2*": [54, 61, 101, 104, 127, 136, 157, 171, 174, 188, 198, 199, 217, 224, 233, 252, 260, 278], "ζ = 3/4*": [71, 86, 96, 103, 130, 139, 155, 168, 183, 188, 199, 200, 216, 225, 232, 249, 265, 278], "ζ = 1": [77, 89, 102, 102, 120, 137, 156, 167, 183, 196, 201, 204, 218, 224, 227, 249, 267, 278]}, "(0, ζ, 0)": {"ζ = 0": [0, 0, 0, 94, 103, 141, 161, 182, 184, 197, 206, 207, 219, 224, 234, 239, 260, 260], "ζ = 1/4*": [41, 52, 81, 98, 109, 134, 158, 169, 176, 197, 207, 210, 221, 226, 230, 243, 264, 272], "ζ = 1/2*": [77, 83, 94, 110, 122, 151, 154, 161, 166, 181, 200, 213, 215, 233, 238, 251, 272, 277], "ζ = 3/4*": [88, 94, 103, 106, 121, 136, 155, 163, 174, 189, 198, 212, 214, 228, 239, 255, 263, 279], "ζ = 1": [77, 89, 102, 102, 120, 137, 156, 167, 183, 196, 201, 204, 218, 224, 227, 249, 267, 278]}, "(0, 0, ζ)": {"ζ = 0": [0, 0, 0, 94, 102, 142, 170, 179, 183, 199, 206, 207, 213, 219, 225, 252, 260, 265], "ζ = 1/8*": [17, 18, 32, 92, 100, 141, 170, 179, 183, 198, 205, 208, 214, 218, 226, 251, 260, 264], "ζ = 1/4*": [33, 35, 62, 87, 93, 137, 171, 180, 182, 196, 205, 208, 216, 216, 226, 251, 258, 263], "ζ = 3/8*": [49, 51, 74, 83, 92, 129, 171, 180, 182, 195, 204, 209, 214, 217, 227, 251, 257, 262], "ζ = 1/2": [62, 62, 63, 74, 110, 117, 171, 180, 182, 195, 204, 209, 213, 218, 227, 251, 256, 262]}}, "density_of_states": {"bin_width_cm-1": 20, "percent_of_modes": [0, 0, 2, 5, 10, 7, 8, 6, 12, 10, 10, 12, 8, 7, 2]}, "mean_frequency_cm-1": 176, "mean_frequency_by_element_cm-1": {"Ti": 220, "Rh": 160, "Sn": 147}, "debye_temperature_of_the_mean_frequency_K": 338, "widest_gap_cm-1": 0, "zero_point_energy_meV_per_atom": 32.7, "vibrational_free_energy_meV_per_atom": {"50 K": 32, "100 K": 29, "200 K": 12, "298 K": -16, "600 K": -145, "1000 K": -375}, "vibrational_entropy_J_per_K_mol_atoms": {"50 K": 2.6, "100 K": 9.9, "200 K": 22.8, "298 K": 31.9, "600 K": 48.7, "1000 K": 61.3}, "isochoric_heat_capacity_J_per_K_mol_atoms": {"50 K": 6.0, "100 K": 15.0, "200 K": 21.6, "298 K": 23.3, "600 K": 24.5, "1000 K": 24.8}, "isochoric_specific_heat_at_298_K_J_per_g_K": 0.26, "mean_on_site_force_constant_N_per_m": {"Ti": 144, "Rh": 172, "Sn": 177}, "rms_displacement_along_one_axis_at_298_K_Å": {"Ti": 0.074, "Rh": 0.07, "Sn": 0.073}, "rms_displacement_along_one_axis_at_0_K_Å": {"Ti": 0.042, "Rh": 0.035, "Sn": 0.034}, "rms_displacement_by_axis_at_298_K_Å": {"Ti": {"a": 0.073, "b": 0.073, "c": 0.076}, "Rh": {"a": 0.069, "b": 0.072, "c": 0.069}, "Sn": {"a": 0.073, "b": 0.068, "c": 0.078}}}, "structure": {"cell": {"a": 7.623, "b": 4.558, "c": 7.379, "beta": 120.02}, "sites": [["Ti", "2a", 0, 0, 0], ["Ti", "2a", 0.0903, 0, 0.5103], ["Rh", "2a", 0.2863, 0, 0.9127], ["Rh", "2a", 0.3385, 0, 0.3526], ["Sn", "2a", 0.5549, 0, 0.7695], ["Sn", "2a", 0.6439, 0, 0.2819]], "relaxed_in": "r²SCAN", "starting_structure": "a calculated one from the Alexandria database"}, "ground_state": {"method": "r²SCAN", "program": "dft", "energy_above_hull_meV_per_atom": 9, "magnetic_order": "none"}, "notes_on_the_results": {"notes": ["The zone's boundary is listed only where a wave doubles the cell. The softest mode there has 46% of its kinetic energy on Rh, 42% on Sn and 12% on Ti, and moves the atoms mostly along b.", "The spectrum has no gap wider than 6 cm⁻¹.", "The remaining notes are on the crystal's structure and ground state.", "Learned potentials relaxed some other structures of this formula and put them higher, and DFT didn't calculate them, so one may still be lower."]}, "run_times": {"this_property": ["r²SCAN single point, 25 runs (6 atoms, 480 k-points): 36 to 44 s each on 4 vCPUs (AMD EPYC), summing to 17 min.", "r²SCAN single point, 72 runs (12 atoms, 240 k-points): 14 to 41 s each on 16 vCPUs (AMD EPYC), summing to 30 min.", "r²SCAN DFPT permittivity and Born charges with their ground state (6 atoms, 375 k-points, further k-points of its own for the field's response): 46 s on 16 vCPUs (AMD EPYC).", "phonopy, phonon spectrum and thermal properties from given force constants (6 atoms): 2 s on 4 vCPUs (AMD EPYC).", "phonopy, phonon density of states from given force constants (6 atoms): 2 s on 4 vCPUs (AMD EPYC).", "phonopy, phonon dispersion from given force constants (6 atoms): 1 s on 4 vCPUs (AMD EPYC).", "Together these used 9.3 vCPU-hours."]}}